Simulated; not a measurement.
{"formula": "Mg3(BO3)2", "space_group": "R-3c", "property": "Bader charges", "method": {"name": "r²SCAN, with Bader's analysis of the density", "program": "our DFT code", "known_error": "In our tests on over 100 crystals, our DFT code's and VASP's mean charges of an element differed by 0.01 e in the median, and by about 0.3 e at most, in perchlorates, where our DFT code's match a calculation with all the electrons."}, "notes": ["A Bader charge is not an oxidation state: in a salt it's usually smaller, and in an alloy it also counts how the atoms share the space.", "Our own script averages the atoms' charges, and gives any maximum of the density on a bond between two like atoms of a non-metal or metalloid to those atoms.", "The remaining notes are on the crystal's structure and ground state.", "The gap in r²SCAN is typically 20 to 30% too narrow, by our tests."], "values": {"mean_charges_e": {"Mg": 1.78, "B": 2.41, "O": -1.69}, "mean_basin_volumes_Å3": {"Mg": 5.0, "B": 1.4, "O": 13.9}}, "structure": {"cell": {"a": 8.016, "c": 10.94}, "sites": [["Mg", "18e", 0.3523, 0, 0.25], ["B", "12c", 0, 0, 0.1207], ["O", "36f", 0.0188, 0.1791, 0.3833]], "relaxed_in": "r²SCAN", "starting_structure": "a guess, made by putting other elements into another crystal's structure, and relaxing or resizing it with learned potentials"}, "ground_state": {"method": "r²SCAN", "program": "our DFT code", "energy_above_hull_meV_per_atom": 172, "magnetic_order": "none"}, "notes_on_the_results": {"notes": ["The remaining notes are on the crystal's structure and ground state.", "The crystal lies 172 meV per atom above another structure of this formula, a measured one (COD 9011448) in space group Pnnm."]}, "run_times": {"this_property": ["Our DFT code, r²SCAN single point with Bader charges (22 atoms, 200 k-points): 24 s on 4 vCPUs (AMD EPYC)."]}}